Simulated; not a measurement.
{"formula": "Ni2TiGa", "space_group": "Fm-3m", "property": "relaxed structure and ground state", "method": {"name": "optB88-vdW", "program": "VASP 6.6.1", "in_general": "The crystal is relaxed with density functional theory in VASP, a plane-wave PAW code, using optB88-vdW, a nonlocal van der Waals functional, with spin. DFT starts from a learned potential's guess (PET-MAD or PET-OMat) where that lies near the starting structure, and from the starting structure too where the guess goes far. A few collinear magnetic orders are tried wherever a moment survives, and the relaxation keeps the starting symmetry unless such an order lowers it. All this is at 0 K, for perfectly ordered crystals, without zero-point energy, spin–orbit coupling or a Hubbard U. VASP gives the energies, forces and stresses, and our own optimiser moves the atoms and the cell, with the stress corrected for the finite cutoff."}, "values": {"volume_Å3_per_atom": 12.73, "density_g_per_cm3": 7.66, "formation_energy_eV_per_atom": -0.534, "band_gap_eV": 0.0, "magnetic_order": "none"}, "structure": {"cell": {"a": 5.883}, "sites": [["Ni", "8c", 0.25, 0.25, 0.25], ["Ti", "4a", 0, 0, 0], ["Ga", "4b", 0.5, 0.5, 0.5]], "relaxed_in": "optB88-vdW", "starting_structure": "a measured one from the Crystallography Open Database", "before_relaxation": {"space_group": "Fm-3m", "cell": {"a": 5.88}, "sites": [["Ni", "8c", 0.25, 0.25, 0.25], ["Ti", "4a", 0, 0, 0], ["Ga", "4b", 0.5, 0.5, 0.5]]}}, "measured": ["Measured at an unlisted temperature: a = 5.880 Å (Dopovidi Akademii Nauk Ukrains'koi RSR, page 1329, 1962; COD 1522461). The relaxed volume is 0.1% larger."], "notes_on_the_results": {"notes": ["Relaxed Ni₂TiGa: space group Fm-3m, 4 atoms in the primitive cell, 12.73 Å³ per atom, 7.66 g/cm³", "Neighbours: Ni has 4 Ti at 2.55 Å, 4 Ga at 2.55 Å and 6 Ni at 2.94 Å. Ti has 8 Ni at 2.55 Å and 6 Ga at 2.94 Å. Ga has 8 Ni at 2.55 Å and 6 Ti at 2.94 Å.", "Formation energy: −0.534 eV per atom, from ferromagnetic fcc Ni (space group Fm-3m), hcp Ti (space group P6_3/mmc) and α-Ga (space group Cmce).", "Magnetism: no moments. No lower state came from starting with parallel or opposed spins.", "Band gap (optB88-vdW): none, so it is a metal. The density of states at the Fermi level, averaged over about 0.1 eV, is 0.92 per eV per atom."]}, "run_times": {"this_calculation": ["VASP, optB88-vdW single point, 15 runs (light settings): from 27 s (4 atoms, 5×5×5 k-mesh, spin-polarised) to 4.3 min (8 atoms, 256 k-points, spin-polarised) on 16 vCPUs, summing to 23 min.", "The learned potential PET-OMat, finite-difference Hessian to precondition DFT's relaxation, 2 runs (4 atoms): 7 s each on 4 vCPUs (Intel Xeon).", "VASP, optB88-vdW relaxation, 2 runs (4 atoms): 55 s (7×7×7 k-mesh, 3 steps) and 2.2 min (13×13×13 k-mesh, 4 steps) on 16 vCPUs (AMD EPYC).", "VASP, optB88-vdW single point with band energies (4 atoms, 1,024 k-points, bands at 96 k-points): 45 s on 16 vCPUs (Intel Xeon).", "Together these used 7.1 vCPU-hours."]}}